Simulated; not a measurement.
{"formula": "HoMn2O5", "space_group": "Pbam", "property": "orbital make-up of the electronic states", "method": {"name": "r²SCAN+U (U = 1.7 eV on Mn), with Löwdin's projections of the states", "program": "our DFT code", "known_error": "In our tests on eleven compounds of Cr to Ni, VASP's U, which acts on other orbitals than our DFT code's, gave the d states 1 to 9 points more of the valence edge, in one made the lowest empty state another band's, and moved the d states' centre up by up to 0.4 eV and the anion's p down by up to 0.6 in the five where those were compared, while another choice of orbitals often changes a share by 10 to 60% of itself."}, "notes": ["Our DFT code projects the states on free atoms' orbitals, made orthogonal by Löwdin's method, and our own script averages over energy, so counts and shares are approximate.", "A shell's centre is the mean energy of the middle 80% of its filled states, over all its element's atoms, and its marks are the means around their 10% and 90% points. Its count includes its share of the bonds, so a formally empty shell has one too.", "What a shell has below the lowest energy that is counted, as in the 2s bands of N, O and F, is left out, so its count can be short.", "Energies are from the valence-band top, and states are counted down to −12 eV. A shell may have gaps between its marks, so its centre is a mean and needn't be a level. Weight in a distant band can pull a mark far out, and the centre too.", "The U lowers the filled states of the shell that it acts on and raises the empty ones, so these figures depend on its size.", "The shares of the highest filled and the lowest empty state are means over any states that are degenerate with them. Those within 0.3 eV can differ, since a flatter band nearby can outweigh that state.", "The rest of the states lies in shells that aren't named, such as most elements' outer s, or in no orbital, as between the atoms. Most metals' empty p shells aren't projected on, so their neighbours' counts and shares take in part of that weight.", "The d shell of Ho is wide enough to take in part of the neighbours' states, so its weight in the filled states can be too high.", "The remaining notes are on the crystal's structure and ground state.", "Ho is calculated as trivalent, with its 4f electrons held in the core, so their moment and levels are left out. Its PAW file is pslibrary's, regenerated with an added f projector that was set by agreement with VASP.", "In our tests on oxides, the gap in r²SCAN with a U missed measured ones by 0.5 eV on average, and was about as often too wide as too narrow.", "r²SCAN+U can choose the wrong magnetic order, or give one to a crystal that really has none."], "caution": "The crystal's structure or ground state is in some doubt; see the notes after the results.", "structure": {"cell": {"a": 7.211, "b": 8.462, "c": 5.679}, "sites": [["Ho", "4g", 0.1365, 0.3289, 0], ["Mn", "4e", 0, 0, 0.2542], ["Mn", "4h", 0.0865, 0.6512, 0.5], ["O", "4f", 0, 0.5, 0.27], ["O", "4g", 0.1636, 0.0567, 0], ["O", "4h", 0.1511, 0.0685, 0.5], ["O", "8i", 0.1066, 0.7939, 0.2414]], "relaxed_in": "r²SCAN+U (U = 1.7 eV on Mn)", "starting_structure": "a calculated one from the Materials Project"}, "values": {"filled_shells": {"Ho 5d": {"electrons_per_atom": 1.1, "centre_eV": -3.73, "lower_mark_eV": -5.7, "upper_mark_eV": -1.7}, "Mn 3d": {"electrons_per_atom": 4.8, "centre_eV": -3.88, "lower_mark_eV": -6.0, "upper_mark_eV": -1.2}, "O 2p": {"electrons_per_atom": 5.0, "centre_eV": -3.25, "lower_mark_eV": -5.6, "upper_mark_eV": -1.2}}, "shares_within_0.3_eV_of_the_valence_band_top_percent": {"O 2p": 56, "Mn 3d": 39, "the rest": 5}, "shares_within_0.3_eV_of_the_conduction_band_bottom_percent": {"Mn 3d": 57, "O 2p": 32, "Ho 5d": 3, "the rest": 8}, "shares_of_the_highest_filled_state_percent": {"O 2p": 57, "Mn 3d": 38, "the rest": 5}, "shares_of_the_lowest_empty_state_percent": {"Mn 3d": 60, "O 2p": 28, "Ho 5d": 3, "the rest": 10}}, "ground_state": {"method": "r²SCAN+U", "program": "our DFT code", "energy_above_hull_meV_per_atom": 0, "magnetic_order_without_4f_moments": "antiferromagnetic"}, "notes_on_the_results": {"notes": ["The remaining notes are on the crystal's structure and ground state.", "The electrons with a U may settle in several states, and this is the lowest that a search found in this cell."]}, "run_times": {"this_property": ["Our DFT code, r²SCAN+U single point with density of states (64 atoms, 60 k-points, 320-point k-mesh for the density of states, spin-polarised): 22 min on 16 vCPUs (AMD EPYC)."]}}